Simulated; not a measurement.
{"formula": "CdGa4As4S", "space_group": "R3m", "property": "point defect", "of": {"defect": "Cd vacancy"}, "method": {"name": "HSE06 supercell at one k-point, with the atoms held where r²SCAN left them after a search in PBEsol, and corrected for its size", "program": "VASP 6.6.1, with our DFT code for the band gap and the permittivities, and pydefect 0.10.1 for the correction", "known_error": "This sort of defect wasn't checked systematically, but donors' levels deeper than 0.1 eV were 0.3 eV from measured ones on average, and anion vacancies' 0.5 eV; it binds localised holes less deeply than our study in r²SCAN, by up to 2 eV in the widest gaps."}, "notes": ["Charges from +2 to −2 were calculated, in a supercell of 70 atoms whose images lie 10.6 Å apart. There, at one mean-value k-point, away from Γ, VASP relaxed 22 defect structures with PBEsol, and then, with r²SCAN, the best at each charge that the defect held. A relaxation stops, often at its first step in the second functional, once it is predicted to gain under 4 meV more in the first or 8 meV in the second, and that gain is counted. One that runs out of steps may have up to 50 meV left. The size correction (after Kumagai and Oba) uses a static permittivity of 12.7 to 13.0 by axis.", "At a charge of 0 or above, the vacancy's holes can bond the anions around it in many ways. So further starting structures brought those anions together, or moved one towards the empty site. The most promising new structures, if any, were also relaxed in r²SCAN, and count where it finds them clearly lower. A still lower one isn't ruled out."], "structure": {"cell": {"a": 4.02, "c": 49.762}, "sites": [["Cd", "3a", 0, 0, 0], ["Ga", "3a", 0, 0, 0.1997], ["Ga", "3a", 0, 0, 0.4016], ["Ga", "3a", 0, 0, 0.5984], ["Ga", "3a", 0, 0, 0.8006], ["As", "3a", 0, 0, 0.0521], ["As", "3a", 0, 0, 0.2492], ["As", "3a", 0, 0, 0.4512], ["As", "3a", 0, 0, 0.8502], ["S", "3a", 0, 0, 0.6447]], "relaxed_in": "r²SCAN", "starting_structure": "a calculated one from the Materials Project"}, "values": {"host_band_gap_eV": 1.24, "stable_charges": [0, -1, -2], "further_charges_may_be_stable": true, "transition_levels": [{"charges": "0/-1", "above_valence_band_eV": null, "below_conduction_band_eV": null}, {"charges": "-1/-2", "above_valence_band_eV": 0.53, "below_conduction_band_eV": 0.71}]}, "ground_state": {"method": "r²SCAN", "program": "our DFT code", "energy_above_hull_meV_per_atom": 7, "magnetic_order": "none"}, "notes_on_the_results": {"notes": ["VASP then ran HSE06 on three of the defect's structures and on the perfect cell, with the atoms held. Those are the states that were stable in r²SCAN or might become so, and the hybrid hasn't tested any other charge. The valence-band top is the perfect cell's highest level, moved by r²SCAN's step from its k-point to the true top, and the gap of 1.2 eV is HSE06's by our DFT code.", "As the Fermi level rises through the gap, the defect's charge goes from 0 to −1, then −2. (0/−1) isn't settled: at a charge of 0, a further hole may well be held like the one before it, but this method can't show by how much. (−1/−2) lies 0.53 eV above the valence-band top and 0.71 eV below the conduction-band bottom. It isn't known whether the defect can turn positive.", "Counting from the valence-band top, the study from r²SCAN's energies, in the same gap, has (0/−1) not settled; (−1/−2) at 0.49 eV. That study's energy at a charge of −1 isn't plain r²SCAN's, whose self-interaction tends to spread a carrier. The trapped hole's energy is taken from its orbital, as calculated in the same structure without that carrier.", "At a charge of −2, its 3 nearest S (at first 2.56 Å away) move about 0.2 Å inwards, and its nearest As (at first 2.59 Å away) moves about 0.3 Å inwards. At a charge of −1, with one unpaired electron and 69% of the atoms' spin on one As, its 3 nearest S (at first 2.56 Å away) move about 0.2 Å inwards, and its nearest As (at first 2.59 Å away) moves about 0.15 Å outwards.", "With self-interaction taken out, the study in r²SCAN traps a hole 0.49 eV from the valence-band top, at a charge of −1. Methods can differ by half an eV or more on such a carrier, even on one structure.", "The remaining notes are on the crystal's structure and ground state.", "At its size, the gap in r²SCAN is typically 20 to 40% too narrow, by our tests, and can be under half the real one."]}, "run_times": {"this_property": ["Our DFT code, r²SCAN single point (10 atoms, 49 k-points): 11 s on 4 vCPUs (AMD EPYC).", "Our DFT code, HSE06 single point (10 atoms, 100 k-points): 47 min on 16 vCPUs (AMD EPYC).", "Our DFT code, r²SCAN single point with band energies (10 atoms, 100 k-points, bands at 4 k-points): 13 s on 4 vCPUs (AMD EPYC).", "Our DFT code, r²SCAN DFPT Γ-point phonons, permittivity and Born charges with their ground state (10 atoms, 121 k-points, 484-point k-mesh for the density and further k-points of its own for the field's response): 3.7 min on 16 vCPUs (AMD EPYC).", "pydefect, finite-size charge corrections, 26 runs: 2 to 6 s each on 4 vCPUs, summing to 66 s.", "Its runs, timed or not, include those on the perfect crystal, and the semilocal search for the defect's structures."]}}